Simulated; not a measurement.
{"property": "hyperfine couplings of a paramagnetic defect, as ESR and ENDOR would see them", "host": "wurtzite AlN", "formula": "AlN", "defect": "Tc on a site of Al", "symbol": "Tc_Al", "charge": -2, "spin_S": "2", "method": "Every coupling is calculated by DFT, and not measured, in the plane-wave PAW program VASP 6.6.1 (a patched build), with the tensors as in Szász, Hornos, Marsman and Gali (Phys. Rev. B 88, 075202). Each is under its method's name: the screened hybrid HSE06; DD-PBE0, an unscreened hybrid with a share of 1/ε∞ = 0.236 of exact exchange (with ε∞ from r²SCAN in our DFT code); the meta-GGA r²SCAN; or the GGA PBEsol. With less exact exchange a trapped carrier tends to spread further. The cell has 160 sites, on r²SCAN's lattice from our DFT code, with the Γ point alone, a cutoff of 400 eV and the PAW files Al_GW, N and Tc_sv_GW. The starting structure and the spin came from an earlier search over sites, shapes and spins, in r²SCAN and HSE06 in our DFT code. HSE06 relaxed it at that spin, aiming at forces under 0.05 eV/Å. Each method was then made self-consistent at that one structure and spin, from HSE06's orbitals. To show the one k-point's error, which is probably smaller in the hybrids, PBEsol was also run on a 2×2×2 Monkhorst–Pack mesh. The contact term includes VASP's perturbative term for the core's polarisation at N and Tc, which VASP finds with a GGA's potential in every method. It leaves out the frozen core's polarisation at Al. No zero-field splitting is given, since this method can't give one for spins on heavier atoms or on separate anions. The calculation is scalar-relativistic, with no spin–orbit coupling, and so has no g shift and no orbital term. It has no vibrations either. Nuclear spins, moments and abundances are from EasySpin's table, after Stone (IAEA INDC(NDS)-0658 and 0650).", "lab_check": "For transition-metal guests' own nuclei, the method missed its check against 28 measured couplings: HSE06's median error in a coupling's size was 39%, with 8 within 30%. DD-PBE0's was 39%, r²SCAN's 51% and PBEsol's 48%. Even the 16 d³ and d⁵ ions of V to Fe, which have little orbital moment, were all too small in size in HSE06, by 30 to 57%. The 5 d⁷ and d⁸ ions of Co, Ni and Cu, whose orbital term is left out, were all too large, by 15 to 216%. For nuclei other than transition-metal guests' own, the method passed its check against 73 measured couplings of 45 centres: HSE06's median error in a coupling's size was 7%, with 65 within 30%. DD-PBE0's was 7%, r²SCAN's 10% and PBEsol's 19%. HSE06's median error in 16 measured quadrupole couplings' sizes was 8%, and 58 of 71 centres had the point group of their source's model. Signs weren't checked, and many of the measured values were read from abstracts or from others' tables. Another 8 measured centres have no finished calculation.", "known_error": "In tests in HSE06 on a few centres, the largest coupling of the atom with the most spin changed by up to 7% in a cell twice as large (5 centres, in SiC, AlN, Si₃N₄ and HfO₂), by up to 3% with a higher cutoff and finer grids (9 centres), and by under 1% when relaxed further (10). In the first two of those tests, weaker couplings changed by up to 11% and 6%. All of those were at the Γ point. For five more centres in smaller cells of InGaZnO₄, In₂O₃ and ZnO, three of them at a mean-value point, the higher cutoff and finer grids changed none by over 4%. In narrower gaps the spin reaches further, and the errors are larger: for Se⁺ in Si, in PBEsol, 512 sites on a mesh changed the nearest Si's coupling by about 20%, and a weaker one by over a factor of two. Each PAW file was tested on a few small radicals or free ions, against all-electron X2C in PySCF in the same functional, with the coupling's operator by our own code. Each isotope below has VASP's error in a for the worst test with s-like spin, and for the worst with pure p or d spin, whose a comes from polarisation alone, where there was such a test. Those errors are percentages of the all-electron HSE06 value, and a positive one lies on the side away from zero. With p or d spin, much of r²SCAN's and PBEsol's difference from HSE06 in a is this error in the core's treatment, so b and the atoms' spins compare the functionals more fairly. The field gradients weren't tested in that way. Quadrupole couplings of B, Zn, Ga, Ge and In may be somewhat off. Searching 47 defects again, with three times the random moves, found a state that was over 0.1 eV lower at 5 of their 154 stable charges (3%), all in oxides.", "definitions": "Couplings are for H = S·A·I, with the state's whole spin S, and include the sign of the isotope's magnetic moment. The isotropic part a is the contact term. The axial part b is half of the dipolar principal value of largest size, so an axial tensor has a + 2b along its axis and a − b across it. At g = 2, 28.0 MHz splits a line by 1 mT. Vzz is the electric field gradient's principal value of largest size, and η is |Vxx − Vyy|/|Vzz|. In the methods other than HSE06, b and Vzz are from the principal values whose axes lie nearest to HSE06's. An atom's spin is the net spin, in electrons, of all the space that is nearer to it than to any other atom, so a vacancy's is shared among its neighbours. The parts by angular momentum are those within its PAW sphere, which misses much of a diffuse orbital and can take in some of a neighbour's. Places are in Å from the defect's middle. They and the axes are in the Cartesian frame of the primitive cell below. A small v is a vacancy.", "notes": ["Another state, with S = 1, was relaxed too, and in HSE06 lies 0.29 eV above this one.", "Spin lies in the d shell of Tc. Except in high-spin d⁵ and octahedral d³, the missing orbital term can change its couplings by up to a factor of three, or even their sign.", "The quadrupole coupling of Al may be somewhat too small, through its PAW file."], "structure_in_HSE06": {"in_words": "One Tc lies 0.32 Å from a 4-fold site of Al, with 4 N at 2.13 to 2.28 Å and 1 Al at 2.74 Å.", "atoms_as_element_x_y_z_spin": ["Tc 0.00 0.00 0.00 2.93", "N 0.00 -1.88 -1.00 0.13", "N 0.00 0.25 2.12 0.12", "N -1.71 1.19 -0.92 0.10", "N 1.71 1.19 -0.92 0.10"]}, "spin_on_all_atoms_by_element": {"HSE06": {"Al": 0.39, "N": 0.68, "Tc": 2.93}, "DD-PBE0": {"Al": 0.39, "N": 0.69, "Tc": 2.92}, "r²SCAN": {"Al": 0.39, "N": 0.75, "Tc": 2.86}, "PBEsol": {"Al": 0.47, "N": 0.84, "Tc": 2.69}, "PBEsol on the mesh": {"Al": 0.47, "N": 0.83, "Tc": 2.7}}, "isotopes": {"⁹⁹Tc": {"I": "9/2", "γ/2π_MHz/T": 9.629, "Q_barn": -0.129, "natural_abundance_percent": 0.0, "tests_on_radicals": {"with pure d spin": {"all_electron_a_in_HSE06_MHz": -621, "VASP's_error_percent": {"HSE06": 1, "r²SCAN": 2, "PBEsol": 0}}}}, "²⁷Al": {"I": "5/2", "γ/2π_MHz/T": 11.103, "Q_barn": 0.1466, "natural_abundance_percent": 100.0, "tests_on_radicals": {"with s-like spin": {"all_electron_a_in_HSE06_MHz": 640, "VASP's_error_percent": {"HSE06": -1, "r²SCAN": -5, "PBEsol": 0}}, "with pure p spin": {"all_electron_a_in_HSE06_MHz": -118, "VASP's_error_percent": {"HSE06": 4, "r²SCAN": 11, "PBEsol": -4}}, "VASP's_error_in_b_in_HSE06_percent": 0}}, "¹⁴N": {"I": "1", "γ/2π_MHz/T": 3.078, "Q_barn": 0.02044, "natural_abundance_percent": 99.632, "tests_on_radicals": {"with s-like spin": {"all_electron_a_in_HSE06_MHz": 127, "VASP's_error_percent": {"HSE06": 2, "r²SCAN": 13, "PBEsol": 5}}, "with pure p spin": {"all_electron_a_in_HSE06_MHz": 26.2, "VASP's_error_percent": {"HSE06": 6, "r²SCAN": 67, "PBEsol": 22}}, "VASP's_error_in_b_in_HSE06_percent": 3}}}, "about_the_shells": "No symmetry was imposed on the runs. The approximate point group has those of the crystal's operations that keep the nearby atoms within 0.07 Å (0.2 Å in a flexible network, if its bonds match), and the main spins and their couplings within 15%, in HSE06 or on a mesh if one was run. Spins and tensors are averaged over it, since the supercell and its k-point often have less symmetry than the defect. Where they split like nuclei by more than that, the group found is too low. A shell is the nuclei of one element that lie about as far from the defect's middle and whose principal values match within about 5% of the largest, by symmetry or by chance. Its values are their mean, and its place, neighbours and axis are those of one of them. Only the defect's own atoms, those with the most spin and the most strongly coupled are given, and none that lies nearly as close to the defect's image in the next cell. The values are for one frozen structure, whose spin can be gathered on fewer atoms than ESR finds. A real centre that hops or tunnels between like distortions shows their average, and one on another of the host's sites may differ.", "approximate_point_group": "Cs", "shells": [{"nucleus": "⁹⁹Tc", "count": 1, "role": "the defect's own and the one with the most spin in HSE06", "place_Å": "0.00 0.00 0.00", "neighbours": "4 N at 2.13 to 2.28 Å", "spin_on_each_atom": {"HSE06": 2.931, "DD-PBE0": 2.922, "r²SCAN": 2.863, "PBEsol": 2.694, "PBEsol on the mesh": 2.698}, "spin_in_its_sphere_in_HSE06": {"s": 0.019, "p": 0.055, "d": 2.352, "f": 0.001}, "isotropic_a_MHz": {"HSE06": -127, "DD-PBE0": -136, "r²SCAN": -133, "PBEsol": -47.2, "PBEsol on the mesh": -48.4}, "core's_part_of_a_in_HSE06_MHz": -55.6, "axial_b_MHz": {"HSE06": 26.6, "DD-PBE0": 26.5, "r²SCAN": 24.4, "PBEsol": 23.7, "PBEsol on the mesh": 23.9}, "principal_values_in_HSE06_MHz": [-169, -138, -73.5], "axis_of_b_in_HSE06": "0.00 0.61 0.80", "quadrupole_coupling_eQVzz/h_MHz": {"HSE06": 34.2, "DD-PBE0": 34.0, "r²SCAN": 33.8, "PBEsol": 32.4, "PBEsol on the mesh": 33.2}, "η_in_HSE06": 0.23}, {"nucleus": "²⁷Al", "count": 1, "place_Å": "0.00 -1.62 -2.80", "from_the_nearest_atom_with_the_most_spin_Å": 3.24, "neighbours": "4 N at 1.81 to 1.90 Å", "spin_on_each_atom": {"HSE06": 0.015, "DD-PBE0": 0.015, "r²SCAN": 0.015, "PBEsol": 0.018, "PBEsol on the mesh": 0.018}, "spin_in_its_sphere_in_HSE06": {"s": 0.002, "p": 0.003, "d": 0.004}, "isotropic_a_MHz": {"HSE06": 4.66, "DD-PBE0": 4.75, "r²SCAN": 4.91, "PBEsol": 5.76, "PBEsol on the mesh": 5.42}, "axial_b_MHz": {"HSE06": 0.53, "DD-PBE0": 0.54, "r²SCAN": 0.53, "PBEsol": 0.53, "PBEsol on the mesh": 0.53}, "principal_values_in_HSE06_MHz": [5.72, 4.4, 3.85], "axis_of_b_in_HSE06": "0.00 0.20 0.98", "quadrupole_coupling_eQVzz/h_MHz": {"HSE06": -5.21, "DD-PBE0": -5.21, "r²SCAN": -5.0, "PBEsol": -4.89, "PBEsol on the mesh": -4.94}, "η_in_HSE06": 0.22}, {"nucleus": "²⁷Al", "count": 2, "place_Å": "-1.56 -4.30 2.24", "from_the_nearest_atom_with_the_most_spin_Å": 5.09, "neighbours": "4 N at 1.87 to 1.90 Å", "spin_on_each_atom": {"HSE06": 0.005, "DD-PBE0": 0.006, "r²SCAN": 0.006, "PBEsol": 0.007, "PBEsol on the mesh": 0.006}, "spin_in_its_sphere_in_HSE06": {"s": 0.002, "p": 0.002, "d": 0.001}, "isotropic_a_MHz": {"HSE06": 3.95, "DD-PBE0": 4.01, "r²SCAN": 4.53, "PBEsol": 5.05, "PBEsol on the mesh": 4.65}, "axial_b_MHz": {"HSE06": 0.34, "DD-PBE0": 0.34, "r²SCAN": 0.36, "PBEsol": 0.35, "PBEsol on the mesh": 0.36}, "principal_values_in_HSE06_MHz": [4.63, 3.66, 3.56], "axis_of_b_in_HSE06": "-0.02 0.96 -0.29", "quadrupole_coupling_eQVzz/h_MHz": {"HSE06": -2.12, "DD-PBE0": -2.12, "r²SCAN": -2.12, "PBEsol": -2.08, "PBEsol on the mesh": -2.14}, "η_in_HSE06": 0.98}, {"nucleus": "²⁷Al", "count": 2, "place_Å": "-1.55 1.09 -2.74", "from_the_nearest_atom_with_the_most_spin_Å": 3.33, "neighbours": "4 N at 1.82 to 1.91 Å", "spin_on_each_atom": {"HSE06": 0.01, "DD-PBE0": 0.01, "r²SCAN": 0.01, "PBEsol": 0.013, "PBEsol on the mesh": 0.013}, "spin_in_its_sphere_in_HSE06": {"s": 0.002, "p": 0.002, "d": 0.002}, "isotropic_a_MHz": {"HSE06": 3.64, "DD-PBE0": 3.71, "r²SCAN": 3.94, "PBEsol": 4.62, "PBEsol on the mesh": 4.37}, "axial_b_MHz": {"HSE06": 0.43, "DD-PBE0": 0.43, "r²SCAN": 0.42, "PBEsol": 0.43, "PBEsol on the mesh": 0.43}, "principal_values_in_HSE06_MHz": [4.5, 3.52, 2.89], "axis_of_b_in_HSE06": "0.25 -0.22 0.94", "quadrupole_coupling_eQVzz/h_MHz": {"HSE06": -5.48, "DD-PBE0": -5.48, "r²SCAN": -5.2, "PBEsol": -5.14, "PBEsol on the mesh": -5.21}, "η_in_HSE06": 0.02}, {"nucleus": "²⁷Al", "count": 2, "place_Å": "1.59 1.12 2.30", "from_the_nearest_atom_with_the_most_spin_Å": 3.01, "neighbours": "4 N at 1.82 to 1.91 Å", "spin_on_each_atom": {"HSE06": 0.026, "DD-PBE0": 0.026, "r²SCAN": 0.024, "PBEsol": 0.03, "PBEsol on the mesh": 0.03}, "spin_in_its_sphere_in_HSE06": {"s": 0.001, "p": 0.004, "d": 0.005}, "isotropic_a_MHz": {"HSE06": 3.39, "DD-PBE0": 3.47, "r²SCAN": 3.54, "PBEsol": 4.58, "PBEsol on the mesh": 4.2}, "axial_b_MHz": {"HSE06": 0.46, "DD-PBE0": 0.46, "r²SCAN": 0.45, "PBEsol": 0.45, "PBEsol on the mesh": 0.45}, "principal_values_in_HSE06_MHz": [4.32, 3.38, 2.47], "quadrupole_coupling_eQVzz/h_MHz": {"HSE06": -5.79, "DD-PBE0": -5.78, "r²SCAN": -5.54, "PBEsol": -5.44, "PBEsol on the mesh": -5.38}, "η_in_HSE06": 0.63}, {"nucleus": "¹⁴N", "count": 2, "place_Å": "-1.71 1.19 -0.92", "from_the_nearest_atom_with_the_most_spin_Å": 2.28, "neighbours": "3 Al at 1.81 to 1.82 Å and 1 Tc at 2.28 Å", "spin_on_each_atom": {"HSE06": 0.102, "DD-PBE0": 0.102, "r²SCAN": 0.115, "PBEsol": 0.128, "PBEsol on the mesh": 0.125}, "spin_in_its_sphere_in_HSE06": {"s": 0.005, "p": 0.04}, "isotropic_a_MHz": {"HSE06": 3.41, "DD-PBE0": 3.41, "r²SCAN": 5.0, "PBEsol": 3.51, "PBEsol on the mesh": 3.22}, "core's_part_of_a_in_HSE06_MHz": -0.76, "axial_b_MHz": {"HSE06": -0.39, "DD-PBE0": -0.4, "r²SCAN": -0.47, "PBEsol": -0.5, "PBEsol on the mesh": -0.49}, "principal_values_in_HSE06_MHz": [4.05, 3.57, 2.62], "axis_of_b_in_HSE06": "0.70 0.52 -0.49", "quadrupole_coupling_eQVzz/h_MHz": {"HSE06": -0.49, "DD-PBE0": -0.49, "r²SCAN": -0.52, "PBEsol": -0.6, "PBEsol on the mesh": -0.59}, "η_in_HSE06": 0.85}, {"nucleus": "²⁷Al", "count": 2, "place_Å": "-1.55 2.87 -0.25", "from_the_nearest_atom_with_the_most_spin_Å": 3.27, "neighbours": "4 N at 1.81 to 1.92 Å", "spin_on_each_atom": {"HSE06": 0.021, "DD-PBE0": 0.022, "r²SCAN": 0.021, "PBEsol": 0.027, "PBEsol on the mesh": 0.027}, "spin_in_its_sphere_in_HSE06": {"s": 0.001, "p": 0.002, "d": 0.004}, "isotropic_a_MHz": {"HSE06": 3.1, "DD-PBE0": 3.17, "r²SCAN": 3.49, "PBEsol": 4.39, "PBEsol on the mesh": 4.2}, "axial_b_MHz": {"HSE06": -0.38, "DD-PBE0": -0.38, "r²SCAN": -0.39, "PBEsol": -0.43, "PBEsol on the mesh": -0.43}, "principal_values_in_HSE06_MHz": [3.86, 3.11, 2.34], "quadrupole_coupling_eQVzz/h_MHz": {"HSE06": -6.95, "DD-PBE0": -6.95, "r²SCAN": -6.65, "PBEsol": -6.46, "PBEsol on the mesh": -6.53}, "η_in_HSE06": 0.28}, {"nucleus": "¹⁴N", "count": 2, "place_Å": "1.57 -2.52 1.67", "from_the_nearest_atom_with_the_most_spin_Å": 3.4, "neighbours": "4 Al at 1.87 to 1.91 Å", "spin_on_each_atom": {"HSE06": 0.033, "DD-PBE0": 0.033, "r²SCAN": 0.034, "PBEsol": 0.035, "PBEsol on the mesh": 0.035}, "spin_in_its_sphere_in_HSE06": {"s": 0.004, "p": 0.014}, "isotropic_a_MHz": {"HSE06": 2.66, "DD-PBE0": 2.68, "r²SCAN": 3.09, "PBEsol": 2.94, "PBEsol on the mesh": 2.59}, "core's_part_of_a_in_HSE06_MHz": -0.22, "axial_b_MHz": {"HSE06": 0.37, "DD-PBE0": 0.37, "r²SCAN": 0.4, "PBEsol": 0.37, "PBEsol on the mesh": 0.37}, "principal_values_in_HSE06_MHz": [3.4, 2.31, 2.27], "axis_of_b_in_HSE06": "-0.38 0.77 -0.51", "quadrupole_coupling_eQVzz/h_MHz": {"HSE06": -0.06, "DD-PBE0": -0.06, "r²SCAN": -0.07, "PBEsol": -0.08, "PBEsol on the mesh": -0.07}}], "agreement_between_methods": {"about": "Each is against HSE06. The overlap is 1 − Σ|s − s′|/Σ(|s| + |s′|) over all atoms, and is 1 where their spins are the same. The counts and the mean are over the shells above that have a principal value of 5 MHz or more in HSE06, and the mean is of the changes' sizes, in the principal value whose axis lies nearest to that of HSE06's largest. DD-PBE0 has nearly HSE06's share of exact exchange in this host, so their agreement is little test.", "DD-PBE0": {"overlap_of_the_atoms'_spins": 1.0, "shells_with_the_same_sign_of_a": "2 of 2", "same_strongest_shell": true, "mean_change_in_the_largest_principal_value_percent": 4}, "r²SCAN": {"overlap_of_the_atoms'_spins": 0.98, "shells_with_the_same_sign_of_a": "2 of 2", "same_strongest_shell": true, "mean_change_in_the_largest_principal_value_percent": 3}, "PBEsol": {"overlap_of_the_atoms'_spins": 0.94, "shells_with_the_same_sign_of_a": "2 of 2", "same_strongest_shell": true, "mean_change_in_the_largest_principal_value_percent": 33}}, "host_crystal": {"space_group": "P6_3mc", "primitive_cell_Å": ["3.1071 0.0000 0.0000", "-1.5536 2.6908 0.0000", "0.0000 0.0000 4.9789"], "supercell_matrix": [[-4, 0, 0], [1, -2, 2], [2, 5, 0]], "nearest_image_Å": 12.4}, "run_times": ["a rough start in PBEsol or PBEsol+U, an HSE06 relaxation, and the couplings in HSE06 and then in the three other methods, and in PBEsol on a mesh, in VASP (160 atoms): 2,656 s on 16 vCPUs (Intel Xeon).", "a rough start in PBEsol or PBEsol+U and an HSE06 relaxation of the other state, in VASP (160 atoms): 934 s on 16 vCPUs (AMD EPYC)."]}